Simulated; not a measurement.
{"formula": "YTeO3(NO3)", "space_group": "Cmce", "property": "Seebeck coefficient against doping and temperature", "of": {"carriers": "holes"}, "method": {"name": "Boltzmann equation at a constant relaxation time, on HSE06's bands with spin–orbit coupling, as our own script fitted them to its levels and r²SCAN's", "program": "The DFT code and BoltzTraP2 26.3.1", "known_error": "In our only tests with gaps over 1 eV in r²SCAN, on three oxides and TiCoSb, whose gaps reach 2.2 eV, it fell short of all 14 measured coefficients, typically by a third. Our checks add no k-points between the lines that a note describes, so a value can occasionally be off by several times what they show, above all where many bands cross near an edge, as in a supercell."}, "notes": ["Each mass is that of one parabolic band with as many holes and the same conductivity or Seebeck coefficient.", "The values without an axis are for grains of all orientations side by side.", "While one sign of carrier conducts, the coefficient depends on how the relaxation time changes with energy, and not on its length. The second set of values has scattering in proportion to the density of states, which in doped crystals missed measurements by more, nearly always falling short, and sometimes had the wrong sign.", "The highest power factor is sought among the dopings of 10¹⁷ to 10²¹ per cm³ that give the coefficient the carriers' own sign, and leave the Fermi level within 0.5 eV of the gap.", "Doping only moves the Fermi level in the static crystal's bands, which is crude at 10²¹ per cm³. Phonon drag and polarons are left out, and whether the crystal can be so doped or so heated isn't calculated.", "The remaining notes are on the crystal's structure and ground state.", "The gap in r²SCAN+rVV10 is typically 20 to 30% too narrow, by our tests."], "structure": {"cell": {"a": 7.671, "b": 15.312, "c": 8.726}, "sites": [["Y", "8f", 0, 0.227, 0.0066], ["N", "8f", 0, 0.1015, 0.2616], ["Te", "8e", 0.25, 0.3952, 0.25], ["O", "8f", 0, 0.053, 0.3714], ["O", "8f", 0, 0.0761, 0.1249], ["O", "8f", 0, 0.1335, 0.8044], ["O", "8f", 0, 0.1859, 0.2783], ["O", "16g", 0.219, 0.1817, 0.5819]], "relaxed_in": "r²SCAN+rVV10", "starting_structure": "a calculated one from the Open Quantum Materials Database"}, "values": {"net_doping_per_cm3": [1e+18, 1e+19, 1e+20, 1e+21], "seebeck_coefficient_microvolt_per_K": {"300 K": [626, 429, 238, 75], "600 K": [718, 520, 323, 139], "900 K": [767, 569, 371, 178]}, "seebeck_coefficient_with_scattering_by_density_of_states_microvolt_per_K": {"300 K": [561, 364, 176, 34], "600 K": [662, 464, 268, 89], "900 K": [734, 536, 339, 158]}, "seebeck_coefficient_by_axis_microvolt_per_K": {"a": {"300 K": [627, 430, 239, 64], "600 K": [711, 513, 316, 129], "900 K": [762, 564, 366, 175]}, "b": {"300 K": [609, 412, 223, 108], "600 K": [744, 546, 352, 182], "900 K": [798, 600, 402, 211]}, "c": {"300 K": [633, 435, 245, 74], "600 K": [713, 515, 317, 126], "900 K": [755, 556, 358, 162]}}, "conductivity_over_relaxation_time_1e18_per_ohm_m_s": {"300 K": [0.0089, 0.088, 0.85, 6.6], "600 K": [0.0058, 0.058, 0.56, 4.5], "900 K": [0.0038, 0.038, 0.37, 3.1]}, "conductivity_over_relaxation_time_by_axis_1e18_per_ohm_m_s": {"a": {"300 K": [0.011, 0.11, 1.0, 8.0], "600 K": [0.0069, 0.069, 0.67, 5.1], "900 K": [0.0044, 0.044, 0.43, 3.6]}, "b": {"300 K": [0.005, 0.049, 0.45, 3.1], "600 K": [0.0033, 0.033, 0.32, 2.8], "900 K": [0.0025, 0.025, 0.25, 2.3]}, "c": {"300 K": [0.011, 0.11, 1.0, 8.7], "600 K": [0.0071, 0.071, 0.69, 5.4], "900 K": [0.0045, 0.045, 0.44, 3.6]}}, "fermi_level_below_the_valence_band_top_eV": {"300 K": [-0.13, -0.07, 0.0, 0.1], "600 K": [-0.32, -0.2, -0.08, 0.06], "900 K": [-0.54, -0.37, -0.19, 0.01]}, "conductivity_mass_in_electron_masses": {"300 K": [3.2, 3.2, 3.3, 4.3], "600 K": [4.9, 4.9, 5.0, 6.3], "900 K": [7.4, 7.5, 7.6, 9.0]}, "seebeck_mass_in_electron_masses": {"300 K": [2.8, 2.8, 2.9, 2.6], "600 K": [2.9, 2.9, 2.8, 2.7], "900 K": [2.8, 2.8, 2.8, 2.6]}, "highest_power_factor_over_relaxation_time_1e10_W_per_m_K2_s": {"300 K": 5.9, "600 K": 9.3, "900 K": 10}, "doping_at_that_power_factor_per_cm3": {"300 K": 3e+20, "600 K": 6e+20, "900 K": 9e+20}, "seebeck_coefficient_at_that_power_factor_microvolt_per_K": {"300 K": 154, "600 K": 182, "900 K": 191}, "gap_of_these_bands_eV": 4.21}, "ground_state": {"method": "r²SCAN+rVV10", "program": "dft", "energy_above_hull_meV_per_atom": 20, "magnetic_order": "none"}, "notes_on_the_results": {"notes": ["The bands are r²SCAN's, corrected by a fit to HSE06's own levels at 36 k-points. Near the edges the fit misses a point that is left out of it by about 7 meV, on average.", "The bands have a gap of 4.21 eV.", "Within 0.3 eV of their top, the valence bands have maxima at the zone-boundary point k = (0, 1, 0) (one valley), at Γ (one valley, 0.19 eV lower), at a point near k = (0, 0.1, 0.35) (2 valleys, 0.20 eV lower) and at a point near k = (0, 0.47, 0.5) (2 valleys, 0.23 eV lower). Here k is in the reciprocal axes of the conventional cell. Valleys with a barrier of under 15 meV between them count as one. Where two bands cross, the interpolation can make the crossing look like a valley.", "The sums count the calculated bands' states within 1.2 eV of the band edges, with BoltzTraP2's limit on the Fermi function's argument (fd._FD_XMAX) set to 60. For the second set, our script finds the mean squared velocity at each energy in bins of 0.005 meV, on up to eight randomly shifted k-meshes.", "BoltzTraP2 interpolated the bands from 210 k-points that symmetry leaves distinct, and misses further points near the edges by about 1 meV. The crystal's lattice planes lie up to 8.7 Å apart, so each k-point near a band edge was put on a line of 12 across the zone, at right angles to those planes. As a check, the sums were repeated with lines of half as many, and with a Fourier series that is smoother from one line to the next, each time with other random shifts. That changes the given tables of Seebeck coefficients and conductivities by 4% or less, with a coefficient's size taken as at least 86 μV/K and at most 500."]}, "run_times": {"this_property": ["r²SCAN single point (36 atoms, 3×3×3 k-mesh): 18 s on 4 vCPUs (AMD EPYC).", "r²SCAN single point (36 atoms, 90 k-points): 21 s on 16 vCPUs (AMD EPYC).", "r²SCAN single point with band energies (36 atoms, 3×3×3 k-mesh, bands at 50 k-points): 17 s on 16 vCPUs (AMD EPYC).", "r²SCAN single point with band energies (36 atoms, 3×3×3 k-mesh, bands at 4 k-points): 17 s on 4 vCPUs (AMD EPYC).", "r²SCAN+SOC single point with band energies, 4 runs (36 atoms, 3×3×3 k-mesh): from 35 s (bands at 6 k-points) to 86 s (bands at 38 k-points) on 16 vCPUs (Intel Xeon), summing to 4.1 min.", "Gaussian-process model of a hybrid's correction to the bands, 3 runs: 1 to 2 s each on 4 vCPUs (AMD EPYC), summing to 4 s.", "HSE06+SOC single point with band energies, 5 runs (36 atoms, 12 k-points, bands at 6 k-points, light settings): 2.6 to 4.0 min each on 32 vCPUs (Intel Xeon), summing to 15 min.", "r²SCAN+SOC single point with band energies, 3 runs (36 atoms, 3×3×3 k-mesh): from 3.1 min to 6.0 min (both of those: bands at 54 k-points) on 16 vCPUs (Intel Xeon), summing to 13 min.", "BoltzTraP2, band interpolation and Boltzmann transport, 3 runs (36 atoms, 13 bands): from 12 s (210 irreducible k-points) to 16 s (109 irreducible k-points) on 4 vCPUs (AMD EPYC), summing to 40 s.", "BoltzTraP2, band interpolation and search for valleys (36 atoms, 13 bands, 53 irreducible k-points): 2 s on 4 vCPUs (AMD EPYC).", "Together these used 13 vCPU-hours."]}}